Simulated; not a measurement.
{"formula": "Mg2Pd2Ga3", "space_group": "C2/m", "property": "optical response and colour of a metal", "method": {"name": "r²SCAN", "program": "dft", "known_error": "In our tests on 21 metals, its reflectance near 633 nm missed the measured one by 4 percentage points in the median, but by 19 to 28 in copper, TiN and AuAl₂, and in an earlier test by 38 in VN."}, "notes": ["The spectrum is that of independent particles, without local fields or spin–orbit coupling. The free electrons' damping isn't calculated, but taken as 0.1 eV. The transitions between bands are smeared by 0.1 eV, and their lifetimes, which would smooth peaks and dips, are left out.", "A reflectance is a flat surface's at normal incidence, and the colour is that of its mirror reflection in daylight. They and ε are means over polarisations. The film is free-standing and has that mean ε, and the sunlight is AM1.5G. The sphere is far smaller than the wavelength, and a value for a range is a mean over photon energy.", "The lowest plasmon is taken as the first energy at which ε₁ rises through zero with an ε₂ under 2, or under 5 if that zero is sharp. The strongest peak of energy loss can lie far higher. Over 8 eV ε₁ often grazes zero, so the plasmon can be many eV wide, and another zero could have counted. Its energy hasn't been tested against measurement."], "values": {"unscreened_plasma_energy_of_free_electrons_eV": 5.59, "least_unscreened_plasma_energy_over_polarisations_eV": 4.4, "polarisation_of_plasmon_and_onset": "in the direction in which the crystal conducts best", "lowest_plasmon_eV": 14.45, "interband_onset_eV": null, "reflectance_percent": {"450 nm": 60, "550 nm": 63, "633 nm": 64, "650 nm": 64}, "permittivity_at_633_nm": {"ε1": -7.9, "ε2": 21}, "interband_ε2": {"0.5 eV": 57, "0.75 eV": 38, "1 eV": 35, "1.25 eV": 30, "1.5 eV": 26, "2 eV": 20, "3 eV": 11, "5 eV": 5.5}, "plasmonic_quality_−ε1/ε2_at_633_nm": 0.38, "colour_CIELAB": {"L*": 83, "a*": 1, "b*": 3, "C*": 3}, "sunlight_absorbed_by_an_opaque_piece_percent": 33, "daylight_through_a_10_nm_film_percent": 23, "width_of_hyperbolic_range_eV": 0.0, "absorption_of_a_small_sphere_in_water_um2_per_um3": {"400 to 700 nm": 17, "700 to 1350 nm": 4.4}, "mean_interband_ε2_from_800_to_2500_nm": 35}, "structure": {"cell": {"a": 9.308, "b": 4.095, "c": 6.669, "beta": 110.9}, "sites": [["Mg", "4i", 0.3441, 0, 0.2103], ["Pd", "4i", 0.369, 0, 0.7973], ["Ga", "2a", 0, 0, 0], ["Ga", "4i", 0.1304, 0, 0.4559]], "relaxed_in": "r²SCAN", "starting_structure": "a calculated one from the Alexandria database"}, "ground_state": {"method": "r²SCAN", "program": "dft", "energy_above_hull_meV_per_atom": 0, "magnetic_order": "none"}, "notes_on_the_results": {"notes": ["The free electrons' plasma energy is 5.59 eV (6.8 along b, 5.3 nearly perpendicular to the ab plane and 4.4 at 4° from a). The plasmon is given for light polarised in the direction in which the crystal conducts best. With the transitions between bands, the lowest plasmon lies at 14.45 eV, where that polarisation's ε₁ rises through zero and ε₂, with the free electrons' part, is 0.77.", "For light polarised in the direction in which the crystal conducts best, the ε₂ of the transitions between bands is already over 1 at 0.3 eV, the lowest energy that is looked at, so no onset is given. A clear window, in which it stays under 1 just above the plasmon, is looked for only where the plasmon lies under 5 eV.", "At 633 nm, by axis, ε is −13 + 16i along b, −10 + 22i at 9° from a and −0.90 + 25i nearly perpendicular to the ab plane. Depending on the polarisation, the reflectance runs from 58 to 69%, a contrast of 11 points.", "The absorption of a small sphere of it in water has no strong, clear peak between 0.5 and 5 eV, but rises to 95 μm² per μm³ by 5 eV. The sphere's plasmon needs ε₁ near −3.5 and a small ε₂.", "From 1.36 eV to 1.44 eV, ε₁ is negative for one polarisation and positive for another. But to count as hyperbolic it has to be larger in size than ε₂ in both, and no such range is 0.05 eV wide. Within that stretch it comes nearest at 1.40 eV, where ε is −25 + 27i along b and 0.12 + 29i at 52° from c."]}, "run_times": {"this_property": ["r²SCAN single point with independent-particle optics (7 atoms, 576 k-points, 46 empty bands): 29 min on 4 vCPUs (AMD EPYC)."]}}